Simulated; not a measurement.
{"formula": "Dy3CoGaSe7", "space_group": "P6_3", "property": "a calculation that gave no result", "of": {"calculation": "the phonons' Boltzmann equation", "settings": {"functional": "r2SCAN", "temperature": 300, "grain": 100}}, "method": {"name": "the phonons' Boltzmann equation, for the crystal as relaxed in r²SCAN", "program": "our DFT code"}, "notes": ["The remaining notes are on the crystal's structure and ground state.", "Dy is calculated as trivalent, with its 4f electrons held in the core, so their moment and levels are left out. Its PAW file is pslibrary's, regenerated with an added f projector that was set by agreement with VASP.", "r²SCAN can choose the wrong magnetic order, or give one to a crystal that really has none."], "caution": "The crystal's structure or ground state is in some doubt; see the notes after the results.", "structure": {"cell": {"a": 10.004, "c": 6.445}, "sites": [["Dy", "6c", 0.1577, 0.3764, 0], ["Co", "2a", 0, 0, 0.331], ["Ga", "2b", "1/3", "2/3", 0.4226], ["Se", "2b", "1/3", "2/3", 0.7919], ["Se", "6c", 0.085, 0.5651, 0.2653], ["Se", "6c", 0.1053, 0.2383, 0.5927]], "relaxed_in": "r²SCAN", "starting_structure": "a calculated one from the Materials Project"}, "ground_state": {"method": "r²SCAN", "program": "our DFT code", "energy_above_hull_meV_per_atom": 42, "magnetic_order_without_4f_moments": "antiferromagnetic"}, "notes_on_the_results": {"notes": ["The conductivity isn't settled, since in 4 of the 15 pairs of displaced supercells the electrons settled with other magnetic moments than the crystal's at rest.", "The remaining notes are on the crystal's structure and ground state.", "In its magnetic order, a distortion shifts atoms by up to 0.06 Å, which is averaged out in the structure that is given.", "Without a U, the gap in r²SCAN of a compound with moments on an open d shell can be several times too narrow."]}, "run_times": {"this_calculation": ["Drawing of randomly displaced supercells: 2 s on 4 vCPUs (AMD EPYC).", "Our DFT code, r²SCAN single point, 32 runs (spin-polarised): from 4.2 min (144 atoms, 2 k-points) to 28 min (240 atoms, 2 k-points) on 16 vCPUs, summing to 6.4 h.", "Our DFT code, r²SCAN single point, 2 runs (240 atoms, 2×2×2 k-mesh, spin-polarised): 32 to 45 min each on 32 vCPUs (Intel Xeon).", "Together these used 144 vCPU-hours."]}}